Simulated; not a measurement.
{"formula": "AsPoBr", "space_group": "P3m1", "property": "effective masses", "method": {"name": "r²SCAN+rVV10 without spin–orbit coupling or phonons, as the bare bands' conductivity masses, averaged over each edge's carriers at 300 K", "program": "The DFT code and BoltzTraP2 26.3.1", "known_error": "In our tests on two lead chalcogenides, of whose gaps spin–orbit coupling takes much, masses without it were about four times the measured ones or more."}, "notes": ["A carrier's mass is the harmonic mean over directions.", "The distance to the next band is the least at one k-point, among the states within 0.1 eV of the edge.", "The remaining notes are on the crystal's structure and ground state.", "Nearly all the compounds of Po from which the hull is built are copies of like elements' compounds, so a missing competing phase is likelier than usual.", "Without spin–orbit coupling, the gap in r²SCAN+rVV10 of a compound of Pb, Bi or Po can be far wider than the real one, as it is in PbTe and Bi₂Te₃.", "With spin–orbit coupling a gap in r²SCAN+rVV10 is usually too narrow, so it needn't be nearer the real one than the gap without."], "caution": "Some of these results are doubtful; see the notes after them.", "structure": {"cell": {"a": 4.038, "c": 6.196}, "sites": [["As", "1a", 0, 0, 0], ["Po", "1b", "1/3", "2/3", 0.2618], ["Br", "1c", "2/3", "1/3", 0.6943]], "relaxed_in": "r²SCAN+rVV10", "starting_structure": "a guess, made by putting other elements into another crystal's structure, with its cell estimated from like compounds, by learned potentials and a fit to DFT's volumes"}, "values": {"electron_mass_mₑ": 0.16, "electron_masses_by_direction_mₑ": {"in the ab plane": 0.18, "along c": 0.13}, "electron_density_of_states_mass_mₑ": 0.18, "effective_density_of_conduction_states_at_300_K_per_cm3": 1.9e+18, "conduction_bottom_at": "A", "distance_to_the_next_conduction_band_eV": 0.92, "hole_mass_mₑ": 0.24, "hole_masses_by_direction_mₑ": {"in the ab plane": 0.33, "along c": 0.16}, "hole_density_of_states_mass_mₑ": 0.43, "effective_density_of_valence_states_at_300_K_per_cm3": 7.2e+18, "valence_top_at": "A", "distance_to_the_next_valence_band_eV": 1.15}, "ground_state": {"method": "r²SCAN+rVV10", "program": "dft", "energy_above_hull_meV_per_atom": 4, "magnetic_order": "none"}, "notes_on_the_results": {"notes": ["Spin–orbit coupling, which is left out, takes much of HSE06's gap, so the real masses may be far from these, and even several times lighter.", "Spin–orbit coupling may invert these bands, which would make these masses false."]}, "run_times": {"this_property": ["r²SCAN+rVV10 single point with band energies, 6 runs (3 atoms, 288 k-points): from 7 s (bands at 1 k-point) to 20 s (bands at 320 k-points) on 4 vCPUs (AMD EPYC), summing to 93 s.", "BoltzTraP2, band interpolation and Boltzmann transport (3 atoms, 2 bands, 421 irreducible k-points): 9 s on 4 vCPUs (AMD EPYC).", "Together these used 6.8 vCPU-minutes."]}}